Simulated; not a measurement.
{"formula": "Mg2Sn2AsP3", "space_group": "C2", "property": "electronic permittivity and Born charges", "method": {"name": "HSE06 perturbation theory, with the ions held, on the structure from r²SCAN+rVV10", "program": "dft", "known_error": "In our tests of HSE06 on 19 crystals without moments, the electronic permittivity was typically 2% from the measured one, and at worst 35% too low."}, "notes": ["The indices and the reflectance, at normal incidence, hold well below the gap and above the vibrations, and the polarisability is by Clausius and Mossotti's relation. A single permittivity is a mean over directions, and the single index and the reflectance follow from the mean electronic permittivity. The principal indices are listed lowest first, and the birefringence is their spread.", "Tensors have x along a and y in the plane of a and b, and a Born tensor is that of the atom at its site's listed position, with a row for each direction of the field. An element's sites are numbered in the structure's order.", "The structure's stability wasn't tested in HSE06.", "The values leave out spin–orbit coupling.", "The remaining notes are on the crystal's structure and ground state.", "The gap in r²SCAN+rVV10 is typically 20 to 30% too narrow, by our tests."], "values": {"electronic_permittivity": 8.12, "refractive_index": 2.85, "principal_refractive_indices": [2.817, 2.819, 2.913], "birefringence": 0.095, "reflectance_below_the_gap": 0.231, "electronic_polarisability_Å3_per_formula_unit": 34.1, "electronic_permittivity_tensor": [[8.36, 0, 0.23], [0, 7.95, 0], [0.23, 0, 8.06]], "born_charges_e": [{"site": "Mg", "mean": 1.87, "tensor": [[1.71, -0.14, -0.17], [0.17, 1.99, -0.29], [-0.18, 0.31, 1.92]]}, {"site": "Sn", "mean": 2.58, "tensor": [[2.73, 0.27, 0.18], [-0.27, 2.45, 0.57], [0.13, -0.52, 2.54]]}, {"site": "As", "mean": -1.94, "tensor": [[-2.01, 0, 0.18], [0, -1.84, 0], [0.05, 0, -1.96]]}, {"site": "P1", "mean": -2.33, "tensor": [[-2.42, 0, -0.03], [0, -2.21, 0], [0.14, 0, -2.36]]}, {"site": "P2", "mean": -2.31, "tensor": [[-2.23, -0.01, -0.08], [0.07, -2.41, 0.04], [-0.05, 0, -2.3]]}]}, "structure": {"cell": {"a": 12.981, "b": 5.911, "c": 5.949, "beta": 117.08}, "sites": [["Mg", "4c", 0.129, 0, 0.871], ["Sn", "4c", 0.1257, 0.4899, 0.3791], ["As", "2a", 0, 0.7481, 0], ["P", "2b", 0, 0.2456, 0.5], ["P", "4c", 0.2496, 0.2421, 0.2555]], "relaxed_in": "r²SCAN+rVV10", "starting_structure": "a calculated one from the Open Quantum Materials Database"}, "ground_state": {"method": "r²SCAN+rVV10", "program": "dft", "energy_above_hull_meV_per_atom": 2, "magnetic_order": "none"}, "run_times": {"this_property": ["HSE06 single point (8 atoms, 3×3×3 k-mesh): 11 s on 16 vCPUs (AMD EPYC).", "HSE06 DFPT permittivity and Born charges with their ground state (8 atoms, 3×3×3 k-mesh, 6×6×6 k-mesh for the field's response in a reduced basis, 2×2×2 k-mesh for the exact exchange in that response): 12 min on 32 vCPUs (AMD EPYC).", "Together these used 6.2 vCPU-hours."]}}